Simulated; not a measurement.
{"formula": "K3H5P4O14", "space_group": "C2/c", "property": "effective masses", "method": {"name": "r²SCAN without spin–orbit coupling or phonons, as the bare bands' conductivity masses, averaged over each edge's carriers at 300 K", "program": "The DFT code and BoltzTraP2 26.3.1", "known_error": "We have no test on bands as narrow as its holes', whose masses depend strongly on the functional, and whose real carriers often hop as small polarons, while in our tests the electrons' masses of 12 semiconductors were 8% off HSE06's."}, "notes": ["A carrier's mass is the harmonic mean over directions.", "The distance to the next band is the least at one k-point, among the states within 0.1 eV of the edge.", "A density-of-states mass gives the effective density of states at 300 K, and can lie under the conductivity mass where a band isn't parabolic.", "Values are capped at 50 mₑ. A heavier mass is only rough, and the interpolation's noise can make it far too light.", "Coordinates of k are in the reciprocal axes of the conventional cell.", "The remaining notes are on the crystal's structure and ground state.", "The gap in r²SCAN is typically 20 to 30% too narrow, by our tests."], "structure": {"cell": {"a": 17.195, "b": 8.937, "c": 10.949, "beta": 128.98}, "sites": [["K", "4e", 0, 0.4402, 0.25], ["K", "8f", 0.1519, 0.0545, 0.3851], ["H", "4a", 0, 0, 0], ["H", "8f", 0.1733, 0.3196, 0.0532], ["H", "8f", 0.2501, 0.0316, 0.734], ["P", "8f", 0.0323, 0.2392, 0.9844], ["P", "8f", 0.1782, 0.3088, 0.6902], ["O", "8f", 0.0095, 0.0786, 0.9212], ["O", "8f", 0.0688, 0.2534, 0.1478], ["O", "8f", 0.0674, 0.3363, 0.6367], ["O", "8f", 0.1012, 0.3144, 0.9544], ["O", "8f", 0.1738, 0.3152, 0.5502], ["O", "8f", 0.2185, 0.1666, 0.788], ["O", "8f", 0.2374, 0.4424, 0.808]], "relaxed_in": "r²SCAN", "starting_structure": "a measured one from the Crystallography Open Database"}, "values": {"electron_mass_mₑ": 0.53, "electron_masses_by_direction_mₑ": {"at 8° from the normal to the bc plane": 0.5, "along b": 0.53, "at 8° from c": 0.57}, "electron_density_of_states_mass_mₑ": 0.53, "effective_density_of_conduction_states_at_300_K_per_cm3": 9.6e+18, "conduction_bottom_at": "Γ", "distance_to_the_next_conduction_band_eV": 1.83, "hole_mass_mₑ": 14, "hole_masses_by_direction_mₑ": {"along b": 9.2, "along c": 10, "normal to the bc plane": "over 50"}, "hole_density_of_states_mass_mₑ": 12, "effective_density_of_valence_states_at_300_K_per_cm3": 1.1e+21, "valence_top_at": "zone-boundary point k = (0.5, 0.5, 0)", "distance_to_the_next_valence_band_eV": 0.0}, "ground_state": {"method": "r²SCAN", "program": "dft", "energy_above_hull_meV_per_atom": 0, "magnetic_order": "none"}, "notes_on_the_results": {"notes": ["Holes, whose edge lies at the zone-boundary point k = (0.5, 0.5, 0): 9.21 mₑ along b, 10.0 along c and 180 normal to the bc plane, with a harmonic mean of 14.0. Their density-of-states mass, with all bands and valleys, is 12.2 mₑ. At the edge's own wavevector, the next band lies 0.08 eV lower. Among the states within 0.1 eV of the edge, that vertical distance falls to zero."]}, "run_times": {"this_property": ["r²SCAN single point with band energies, 5 runs (52 atoms, 16 k-points): from 17 s (bands at 24 k-points) to 2.1 min (bands at 320 k-points) on 16 vCPUs (AMD EPYC), summing to 5.9 min.", "BoltzTraP2, band interpolation and Boltzmann transport (52 atoms, 10 bands, 317 irreducible k-points): 5 s on 4 vCPUs (Intel Xeon).", "Together these used 95 vCPU-minutes."]}}